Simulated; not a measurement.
{"formula": "La14AlBi", "space_group": "P4/mmm", "property": "magnetic ground state among collinear orders", "method": {"name": "r²SCAN", "program": "dft", "known_error": "On metals with no moment on V to Ni or in an f shell in our tests, it told rightly whether a magnet has a net moment or is an antiferromagnet in 4 of 7, gave moments to 7 of 18 that have no magnetic order, and made weak magnets' moments several times too large. Its competing phases and elements may have used any of our builds. Put on one zero, their energies agreed within 0.13 meV per atom in nine of ten, but about one magnetic run in fifty ended in another state."}, "notes": ["The moments are spins alone, and a site's is that within a sphere whose radius is about 0.4 of its atom's shortest bond.", "A label such as La3 counts that element's sites, in the structure's order.", "The values with spin–orbit coupling rest on a further run, with no atom moved and the spins started along c. All the others leave it out."], "caution": "Some of these results are doubtful; see the notes after them.", "values": {"magnetic_order": "antiferromagnetic", "kind_of_order_is_decided_in_this_method": true, "net_moment_μB_per_formula_unit": 0.0, "site_moments_μB": {"La3": [0.47, -0.47], "La5": [0.15, -0.15], "Bi": [0.06, -0.06]}, "with_spin_orbit": {"sizes_of_spin_moments_μB": {"La": {"from": 0.0, "to": 0.45}}}, "without_it_on_the_same_k_points": {"sizes_of_spin_moments_μB": {"La": {"from": 0.0, "to": 0.45}}}, "list_of_orders": [{"order": "the ground state's order (spins opposed in none of the La3–La3 pairs at 5.07 Å and all at 10.66 Å)", "energy_meV_per_magnetic_atom": -58}, {"order": "spins opposed in all of the La3–La3 pairs at 5.07 Å and all at 10.66 Å (0.3 μB on La)", "energy_meV_per_magnetic_atom": -17.9}, {"order": "no moments", "energy_meV_per_magnetic_atom": 0}]}, "structure": {"cell": {"a": 7.283, "c": 10.471}, "sites": [["La", "1a", 0, 0, 0], ["La", "1c", 0.5, 0.5, 0], ["La", "2e", 0, 0.5, 0.5], ["La", "2f", 0, 0.5, 0], ["La", "8r", 0.2444, 0.2444, 0.2604], ["Al", "1b", 0, 0, 0.5], ["Bi", "1d", 0.5, 0.5, 0.5]], "relaxed_in": "r²SCAN", "starting_structure": "a calculated one from the Alexandria database"}, "ground_state": {"method": "r²SCAN", "program": "dft", "energy_above_hull_meV_per_atom": 43}, "notes_on_the_results": {"notes": ["By their coarse meshes of k-points, the list's energies can be several meV off.", "Spins are parallel out to 10.30 Å, and opposed in all of the La3–La3 pairs at 10.47 Å and in none at 11.52 Å. The spins form alternating (001) layers, 10.5 Å apart. Only some starts reach its moments, and DFT often gives such a metal moments that the real one lacks, so this one's may not be real.", "This is the lowest state found from ten collinear starts. The list's distances and energies, per magnetic atom, are from rougher runs with fewer k-points, on the structure relaxed from parallel spins. With the two compared states relaxed and with the full k-points, this state lies 85 meV per magnetic atom below the state without moments. The atoms that count as magnetic here are 1/7 of the La."]}}